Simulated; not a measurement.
{"formula": "Ba2Ni5Zn12", "space_group": "R-3m", "property": "plasma frequency and Fermi velocity", "method": {"name": "r²SCAN", "program": "The DFT code and BoltzTraP2 26.3.1", "known_error": "In our tests on 28 metals, its plasma frequencies missed the measured ones by 13% in the median and were mostly too high, most of all in the magnets Fe and FeSn, at 1.7 and 2.6 times the measured."}, "notes": ["BoltzTraP2 interpolated the bands from 1353 irreducible k-points. The sums over the Fermi surface are at 300 K, without spin–orbit coupling. The plasma frequency is Drude's, unscreened. All electrons are taken to have one mean free path λ, which isn't calculated. Correlations that make electrons heavier are left out."], "structure": {"cell": {"a": 9.154, "c": 12.566}, "sites": [["Ba", "6c", 0, 0, 0.3633], ["Ni", "6c", 0, 0, 0.0962], ["Ni", "9d", 0.5, 0, 0.5], ["Zn", "18f", 0.2753, 0, 0], ["Zn", "18h", 0.1411, 0.8589, 0.1844]], "relaxed_in": "r²SCAN", "starting_structure": "a calculated one from the Alexandria database"}, "values": {"plasma_frequency_eV": 3.12, "rms_fermi_velocity_1e5_m_per_s": 3.37, "resistivity_times_mean_free_path_1e-16_ohm_m2": 18.5, "lowest_plasma_frequency_eV": 2.96, "highest_plasma_frequency_eV": 3.42, "resistivity_times_mean_free_path_along_best_axis_1e-16_ohm_m2": 15.3, "resistivity_times_mean_free_path_along_worst_axis_1e-16_ohm_m2": 20.7}, "ground_state": {"method": "r²SCAN", "program": "dft", "energy_above_hull_meV_per_atom": 83, "magnetic_order": "none"}, "notes_on_the_results": {"notes": ["The plasma frequency is 2.96 eV in the ab plane and 3.42 along c, with a root mean square of 3.12. On their own k-mesh, these sums have 0.53 states per eV and atom at the Fermi level.", "The resistivity times λ is 20.7 × 10⁻¹⁶ Ω m² in the ab plane and 15.3 along c, with a harmonic mean of 18.5."]}, "run_times": {"this_property": ["r²SCAN single point with band energies, 10 runs (19 atoms, 175 k-points): from 23 s (bands at 35 k-points) to 4.0 min (bands at 676 k-points) on 16 vCPUs (Intel Xeon), summing to 14 min.", "BoltzTraP2, band interpolation and Boltzmann transport, 5 runs (19 atoms, 9 bands): from 3 s (35 irreducible k-points) to 27 s (1,353 irreducible k-points) on 4 vCPUs, summing to 41 s.", "Together these used 3.9 vCPU-hours."]}}